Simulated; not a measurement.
{"formula": "Ac2CoSnO6", "space_group": "C2/m", "property": "magnetic ground state among collinear orders", "method": {"name": "r²SCAN+U (U = 2.3 eV on Co)", "program": "dft", "known_error": "On oxides and halides with a U in our tests, it told rightly whether a magnet has a net moment or is an antiferromagnet in 158 of 184, missed measured ordered moments by 0.3 μB on average, and gave an order to 10 of 11 that really have none."}, "notes": ["The moments are spins alone, and a site's is that within a sphere whose radius is about 0.4 of its atom's shortest bond.", "The values with spin–orbit coupling rest on a further run, with no atom moved and the spins started along c. All the others leave it out.", "In our tests on oxides, the gap in r²SCAN with a U missed measured ones by 0.5 eV on average, and was about as often too wide as too narrow."], "caution": "Some of these results are doubtful; see the notes after them.", "structure": {"cell": {"a": 10.034, "b": 5.726, "c": 5.837, "beta": 125.6}, "sites": [["Co", "2a", 0, 0, 0], ["Ac", "4i", 0.2512, 0, 0.7581], ["Sn", "2d", 0, 0.5, 0.5], ["O", "4i", 0.2543, 0, 0.3348], ["O", "8j", 0.0449, 0.2514, 0.7913]], "relaxed_in": "r²SCAN+U (U = 2.3 eV on Co)", "starting_structure": "a calculated one from the Alexandria database"}, "values": {"magnetic_order": "antiferromagnetic", "kind_of_order_is_decided_in_this_method": true, "net_moment_μB_per_formula_unit": 0.0, "site_moments_μB": {"Co": [2.61, -2.61]}, "with_spin_orbit": {"sizes_of_spin_moments_μB": {"Co": 2.61}}, "without_it_on_the_same_k_points": {"sizes_of_spin_moments_μB": {"Co": 2.61}}, "list_of_orders": [{"order": "the ground state's order (spins opposed in none of the Co–Co pairs at 5.73 Å, all at 5.78 Å and none at 5.84 Å)", "energy_meV_per_magnetic_atom": -8.2}, {"order": "spins opposed in all of the Co–Co pairs at 5.73 Å, half at 5.78 Å and all at 5.84 Å", "energy_meV_per_magnetic_atom": -8.1}, {"order": "spins opposed in all of the Co–Co pairs at 5.73 Å, half at 5.78 Å and none at 5.84 Å", "energy_meV_per_magnetic_atom": -6.7}, {"order": "spins opposed in none of the Co–Co pairs at 5.73 Å, half at 5.78 Å and all at 5.84 Å", "energy_meV_per_magnetic_atom": -5.0}, {"order": "parallel spins", "energy_meV_per_magnetic_atom": 0}]}, "ground_state": {"method": "r²SCAN+U", "program": "dft", "energy_above_hull_meV_per_atom": 0}, "notes_on_the_results": {"notes": ["By their coarse meshes of k-points, the list's energies can be several meV off.", "Spins are parallel out to 5.73 Å, and opposed in all of the Co–Co pairs at 5.78 Å and in none at 5.84 Å. The spins form alternating (100) layers, 4.1 Å apart.", "This is the lowest state found from seven collinear starts. The list's distances and energies, per Co, are from rougher runs with fewer k-points, on the structure relaxed from parallel spins. With the full k-points, and relaxed only where that promised a gain, this state lies 8.2 meV per Co below parallel spins. Relaxing this order promised next to no gain, so its structure is the one to which the parallel start relaxed. The list leaves out the state without moments, which lies at +2176.", "The electrons with a U may settle in several states, and this is the lowest that a search found in this cell. A run that starts from free atoms' orbitals, with high parallel spins, ends instead in another insulating state. That lies 9 meV per atom above the lowest state that a search of the orbitals finds, with both on a starting guess that a learned potential had relaxed and DFT hadn't."]}}